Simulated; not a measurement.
{"title": "Co-reactant's ligand exchange, on α-cristobalite SiO₂(101) with 4.9 single silanols per nm²: first Mn(EtCp)₂ binds at O–H and loses EtCp as EtCpH; and in this step HCOOH replaces the grafted group's EtCp with O₂CH, releasing EtCpH", "sort": "co-reactant's ligand exchange", "process": "Steps of this sort occur in a co-reactant's half-cycle of atomic layer deposition. These molecules and this surface are one of many combinations that were calculated for comparison, and need not be a working process.", "equation": "O–Mn(EtCp)* + HCOOH → O–Mn(O₂CH)* + EtCpH", "notation": "A star marks what is bound to the surface. The atoms before a grafted atom count the surface's hydrogens that its ligands have taken, and it may be bonded to more. EtCp is ethylcyclopentadienyl.", "surface": "α-cristobalite SiO₂(101) with 4.9 single silanols per nm², carrying the product of O–H* + Mn(EtCp)₂ → O–Mn(EtCp)* + EtCpH. Its Mn atom is bonded to one O and one OH of the face's own", "molecules": ["Mn(EtCp)₂, bis(ethylcyclopentadienyl)manganese", "HCOOH, formic acid", "EtCpH, 1-ethylcyclopentadiene"], "series": [{"series": "on α-cristobalite SiO₂(101) with 4.9 single silanols per nm²: first M(EtCp)₂ binds at O–H and loses EtCp as EtCpH; and in this step HCOOH replaces the grafted group's EtCp with O₂CH, releasing EtCpH", "what_changes": "the central atom M", "here": "Mn"}, {"series": "on α-cristobalite SiO₂(101) with 4.9 single silanols per nm²: first MnL₂ binds at O–H and loses L as HL; and in this step HCOOH replaces the grafted group's L with O₂CH, releasing HL", "what_changes": "the ligand L", "here": "EtCp"}, {"series": "on α-cristobalite SiO₂(101) with 4.9 single silanols per nm²: first Mn(EtCp)₂ binds at O–H and loses EtCp as EtCpH; and in this step HY replaces the grafted group's EtCp with Y, releasing EtCpH", "what_changes": "the molecule HY", "here": "HCOOH"}], "method": {"slab": "The slab was cut from the bulk crystal, with two sheets of tetrahedra. Its lowest layers are held at the bulk's places, and their cut bonds are capped with H. Its top was annealed with the learned potential PET-MAD-S 1.6, and r²SCAN+rVV10 then chose among several forms. The cell has r²SCAN+rVV10's own lattice constants. For this record DFT relaxed all but the 40 held atoms of the slab's 128 (MnSi₃₂C₇H₂₄O₆₄), in a periodic cell of 12.86 by 12.86 Å at 99° (1.63 nm²) that is 25 Å high.", "dft": "Plane-wave PAW DFT in our DFT code, with a cutoff of 540 eV (around which the plane waves fade out), the Γ point alone, Gaussian smearing of 0.01 eV and a dipole correction. Each gas is one molecule in a box, at the same cutoff. Structures were converged on r²SCAN+rVV10's own forces, to 0.03 eV/Å unless a doubt says otherwise, by our optimiser, in which a learned potential only chooses the next point. Each energy is then a single point with a search for lower electronic states, magnetic ones included. The values in HSE06-D3(BJ), rev-vdW-DF2, RPBE and ωB97M-V are such single points on r²SCAN+rVV10's structures, and not those methods' own minima or saddles. RPBE has no dispersion term, so can put a state that dispersion binds, as it does a large adsorbed molecule, far too high.", "search": "Paths were searched with the potential PET-MAD (PET-MAD-S 1.6, learned from r²SCAN without spin), with D3(BJ) added. From 4 choices of reacting atoms it relaxed 212 poses with the bonds half made, tried to climb from 24 of them to saddles, and drove the bonds from 20 other starts, and found 23 paths, repeats included. The choices were of these sorts: at the grafted Mn, with the molecule's hydrogen going straight to the EtCp; at the grafted Mn, with the acid's other oxygen binding. A second learned potential made 151 further searches for saddles and relaxed 200 poses of the adsorbed gas. The path that is given began as the second potential's proposal. 6 of the lowest paths were then tried in DFT. The record gives one that runs downhill from the gas if there is one, and otherwise the lowest, preferring those without side reactions. Each saddle has a negative curvature in DFT, and was followed down on both sides. A lower path, or another reaction altogether, may exist. Any barrier between the gas and the path's start wasn't searched for in DFT. For the product, DFT also began from a like step's form, with this step's elements put in and relaxed on a learned potential.", "zero_point_terms": "They are harmonic, from the vibrations of 19 atoms at and around the reacting bonds, with all the others held. Each is for r²SCAN+rVV10's own states, and needn't suit a method whose value is between others. None is given for a value whose free molecule isn't wholly among those atoms.", "warnings": "The optimiser's points go through the program's interface for dynamics, which can warn of a trajectory's energy whenever the search jumps to an unrelated structure. A real change of electronic state at a given structure shows against its single point, and is then listed as a doubt."}, "known_errors": ["This sort of step missed our check against measurements. Against 4 measured apparent activation energies, of silanes with silica's OH and of water with Al–CH₃, with zero-point terms added, r²SCAN+rVV10 was off by 0.27 eV on average (31% of their mean size), and too low in 2. On the same structures the error was 0.26 eV (30%) in HSE06-D3(BJ), 0.28 eV (33%) in rev-vdW-DF2, 0.48 eV (56%) in RPBE. Of 5 differences over 0.3 eV between those cases, r²SCAN+rVV10 had the right sign in 3, and was off by 0.45 eV (55%) on average. One reference was measured in supercritical CO₂, and one is our slope through two measured rates. No barrier of a metal precursor, or on a nitride, was checked. As a rough test of energies, one molecule's ligand exchanges in r²SCAN+rVV10 released this share of a whole cycle's measured heat, which includes the film's condensation: 72% for Al₂O₃.", "In 97 random steps of this kind, searched with one potential, a second search with twice the tries found a path more than 0.1 eV lower, or one with no barrier, in 16, where barriers averaged 0.9 eV. Three slower ones hadn't ended, and neither search can find a mechanism that wasn't among its routes.", "On our structures, mostly of non-metals, VASP's single points repeated 133 of r²SCAN+rVV10's barriers to 0.008 eV on average (1% of their mean size), and 159 reaction energies to 0.012 eV (1%). A finer k-mesh moved such values by under 0.01 eV on average (under 1%), and by 0.17 eV at most.", "Energies are electronic ones, extrapolated to no smearing, with no zero-point, thermal or entropy terms and no spin–orbit coupling. They hold for this slab and coverage, and the slab's size wasn't varied for this case."], "reacting_bonds": {"site_and_mechanism": "at the grafted Mn, with the acid's other oxygen binding", "bonds_to_form": ["H132–C117", "Mn112–O131"], "bonds_to_break": ["O129–H132"], "bonds_free_to_break_or_stay": ["Mn112–C113", "Mn112–C114", "Mn112–C117", "Mn112–C118", "Mn112–C119"]}, "outcome": "Two saddles were found on the path. The path's largest rise is from the path's end to the products apart.", "values": [{"quantity": "barrier", "definition": "The energy of saddle 2 less that of the adsorbed complex. It's the path's largest rise from a minimum to a later saddle. The path itself starts 0.36 eV above the latter, and no barrier between those two was calculated. In rev-vdW-DF2 and RPBE, another of the path's saddles or minima gives a larger value, which is the one given.", "eV": {"r²SCAN+rVV10": 0.42, "HSE06-D3(BJ)": 0.48, "rev-vdW-DF2": 0.37, "RPBE": 0.16, "ωB97M-V": 0.65}, "agreement": "The slab's 4 methods with dispersion span 0.28 eV, or 67% of r²SCAN+rVV10's value.", "zero_point_term_to_add_eV": {"r²SCAN+rVV10": -0.1}}, {"quantity": "saddle's energy from the gas", "definition": "The energy of saddle 2 less that of the reactants apart. It's negative where the saddle lies below the gas's level. In rev-vdW-DF2 and RPBE, another of the path's saddles or minima gives a larger value, which is the one given.", "eV": {"r²SCAN+rVV10": -0.63, "HSE06-D3(BJ)": -0.48, "rev-vdW-DF2": -0.49, "RPBE": -0.03, "ωB97M-V": -0.34}, "agreement": "The slab's 4 methods with dispersion agree on the sign, and span 0.29 eV, or 46% of r²SCAN+rVV10's value.", "zero_point_term_to_add_eV": {"r²SCAN+rVV10": -0.1}}, {"quantity": "reverse barrier", "definition": "The energy of saddle 2 less that of the path's end. It's the largest such rise on the way back from the path's end. In rev-vdW-DF2 and RPBE, another of the path's saddles or minima gives a larger value, which is the one given.", "eV": {"r²SCAN+rVV10": 0.72, "HSE06-D3(BJ)": 0.76, "rev-vdW-DF2": 0.75, "RPBE": 0.79, "ωB97M-V": 0.91}, "agreement": "The slab's 4 methods with dispersion span 0.19 eV, or 26% of r²SCAN+rVV10's value.", "zero_point_term_to_add_eV": {"r²SCAN+rVV10": -0.13}}, {"quantity": "largest rise", "definition": "Each method's own largest rise from one state to a later one, between the reactants and the products, among the states that it calculated. In r²SCAN+rVV10 it's from the path's end to the products apart.", "eV": {"r²SCAN+rVV10": 0.93, "HSE06-D3(BJ)": 0.88, "rev-vdW-DF2": 0.9, "RPBE": 0.16, "ωB97M-V": 0.89}, "agreement": "The slab's 4 methods with dispersion span 0.05 eV, or 5% of r²SCAN+rVV10's value."}, {"quantity": "adsorption energy", "definition": "The energy of the adsorbed complex less that of the reactants apart. It's negative where the gas binds, before it reacts. Only places near the reacting sites were searched.", "eV": {"r²SCAN+rVV10": -1.06, "HSE06-D3(BJ)": -0.96, "rev-vdW-DF2": -0.86, "RPBE": -0.19, "ωB97M-V": -0.99}, "agreement": "The slab's 4 methods with dispersion agree on the sign, and span 0.20 eV, or 19% of r²SCAN+rVV10's value. RPBE, without dispersion, has the same sign as r²SCAN+rVV10.", "zero_point_term_to_add_eV": {"r²SCAN+rVV10": 0.0}}, {"quantity": "reaction energy", "definition": "The energy of the products apart less that of the reactants apart. It's negative where the step releases energy. The surface after was relaxed from this path's end, and may not be in its lowest form.", "eV": {"r²SCAN+rVV10": -0.42, "HSE06-D3(BJ)": -0.36, "rev-vdW-DF2": -0.35, "RPBE": -0.7, "ωB97M-V": -0.36}, "agreement": "The slab's 4 methods with dispersion agree on the sign, and span 0.07 eV, or 17% of r²SCAN+rVV10's value. RPBE, without dispersion, has the same sign as r²SCAN+rVV10."}, {"quantity": "reaction energy to the lowest product found", "definition": "The same equation's energy, to the lowest product found, which DFT relaxed from a form that this or a like step had reached. This case's series take this value. In it O78 is bonded to Si81 and Si54; O104 is bonded to H108 and Si81; O105 is bonded to H109, Si82 and Mn112; Mn112 is bonded to O98, O131 and O105; O129 is bonded to C130; O131 is bonded to C130 and Mn112.", "eV": {"r²SCAN+rVV10": -0.51, "HSE06-D3(BJ)": -0.45, "rev-vdW-DF2": -0.45, "RPBE": -0.8, "ωB97M-V": -0.44}, "agreement": "The slab's 4 methods with dispersion agree on the sign, and span 0.07 eV, or 14% of r²SCAN+rVV10's value. RPBE, without dispersion, has the same sign as r²SCAN+rVV10."}, {"quantity": "reaction energy before anything leaves", "definition": "The energy of the path's end less that of the reactants apart.", "eV": {"r²SCAN+rVV10": -1.36, "HSE06-D3(BJ)": -1.24, "rev-vdW-DF2": -1.25, "RPBE": -0.83, "ωB97M-V": -1.25}, "agreement": "The slab's 4 methods with dispersion agree on the sign, and span 0.12 eV, or 9% of r²SCAN+rVV10's value. RPBE, without dispersion, has the same sign as r²SCAN+rVV10.", "zero_point_term_to_add_eV": {"r²SCAN+rVV10": 0.04}}, {"quantity": "desorption energy of what leaves", "definition": "The energy of the products apart less that of the path's end. It includes the surface's relaxation afterwards, and no barrier to it was searched for.", "eV": {"r²SCAN+rVV10": 0.93, "HSE06-D3(BJ)": 0.88, "rev-vdW-DF2": 0.9, "RPBE": 0.13, "ωB97M-V": 0.89}, "agreement": "The slab's 4 methods with dispersion agree on the sign, and span 0.05 eV, or 5% of r²SCAN+rVV10's value. RPBE, without dispersion, has the same sign as r²SCAN+rVV10."}], "rate_constants": {"about": "log₁₀ of rates in s⁻¹ over one saddle at one site, by harmonic transition-state theory. Each takes its method's energies, and r²SCAN+rVV10's quantum vibrations of the atoms that the zero-point terms cover, with those under 50 cm⁻¹ raised to that. The spread is that of the methods with dispersion. It isn't the whole error, since tunnelling, other paths, anharmonic motion and the other atoms' entropy are left out. None is given where a barrier is too low for the theory, or from a molecule that the method binds by under 3kT. They haven't been checked against measurements, and aren't rates of growth or etching.", "tables": [{"of": "From the gas over saddle 2. It's for a free site and an ideal gas at 1 Torr, and holds while adsorbed molecules mostly desorb again. None is given where they would mostly fill the site. In rev-vdW-DF2 and RPBE another saddle or minimum gives a larger rise, so there the step is probably slower. The products lie above this saddle, so the whole step can be far slower.", "rates": [{"celsius": 300, "log10_per_second": {"r²SCAN+rVV10": null, "HSE06-D3(BJ)": null, "rev-vdW-DF2": null, "RPBE": 2.5, "ωB97M-V": 4.5}}, {"celsius": 400, "log10_per_second": {"r²SCAN+rVV10": null, "HSE06-D3(BJ)": null, "rev-vdW-DF2": null, "RPBE": 2.3, "ωB97M-V": 4.0}}]}, {"of": "From the adsorbed complex over saddle 2. The molecule can desorb instead, so this doesn't rank gases by how readily they react. In rev-vdW-DF2 and RPBE another saddle or minimum gives a larger rise, so there the step is probably slower. The products lie above this saddle, so the whole step can be far slower.", "rates": [{"celsius": 100, "log10_per_second": {"r²SCAN+rVV10": 8.4, "HSE06-D3(BJ)": 7.6, "rev-vdW-DF2": 9.6, "RPBE": null, "ωB97M-V": 5.3}, "spread_in_decades": 4.3}, {"celsius": 200, "log10_per_second": {"r²SCAN+rVV10": 9.4, "HSE06-D3(BJ)": 8.8, "rev-vdW-DF2": 10.3, "RPBE": null, "ωB97M-V": 7.0}, "spread_in_decades": 3.3}, {"celsius": 300, "log10_per_second": {"r²SCAN+rVV10": 10.1, "HSE06-D3(BJ)": 9.5, "rev-vdW-DF2": 10.8, "RPBE": null, "ωB97M-V": 8.0}, "spread_in_decades": 2.8}, {"celsius": 400, "log10_per_second": {"r²SCAN+rVV10": 10.5, "HSE06-D3(BJ)": 10.1, "rev-vdW-DF2": 11.2, "RPBE": null, "ωB97M-V": 8.8}, "spread_in_decades": 2.4}]}, {"of": "Backwards from the path's end over saddle 2. The molecule can desorb instead, so this doesn't rank gases by how readily they react. In rev-vdW-DF2 and RPBE another saddle or minimum gives a larger rise, so there the step is probably slower.", "rates": [{"celsius": 100, "log10_per_second": {"r²SCAN+rVV10": 4.7, "HSE06-D3(BJ)": 4.3, "rev-vdW-DF2": 4.8, "RPBE": 4.8, "ωB97M-V": 2.1}, "spread_in_decades": 2.7}, {"celsius": 200, "log10_per_second": {"r²SCAN+rVV10": 6.4, "HSE06-D3(BJ)": 6.1, "rev-vdW-DF2": 6.5, "RPBE": null, "ωB97M-V": 4.4}, "spread_in_decades": 2.1}, {"celsius": 300, "log10_per_second": {"r²SCAN+rVV10": 7.6, "HSE06-D3(BJ)": 7.3, "rev-vdW-DF2": 7.6, "RPBE": null, "ωB97M-V": 5.9}, "spread_in_decades": 1.7}, {"celsius": 400, "log10_per_second": {"r²SCAN+rVV10": 8.4, "HSE06-D3(BJ)": 8.1, "rev-vdW-DF2": 8.4, "RPBE": null, "ωB97M-V": 6.9}, "spread_in_decades": 1.5}]}]}, "states": {"about": "All of these are r²SCAN+rVV10's, unless a key names another method. An atom's number is its place in the cell, and a bonded neighbour is any atom within about 1.3 times the sum of the covalent radii, which at a saddle can be a mere contact. Energies count from the surface before the step, with any arriving gas far away. An imaginary wavenumber is from DFT's curvature along a direction that the optimiser's model gave, so its size is a lower limit. Stiff vibrations are the harmonic ones above 1300 cm⁻¹, of the atoms around the reacting bonds alone. Atoms' moments are Hirshfeld's. A slab's gap and edges are those of the whole thin slab at its k-points, surface states and underside included, so they aren't the material's own. Where a molecule has no bound empty level, its LUMO is a state of its box. The dipole is the whole cell's, and is positive where its positive end is on top.", "in_order": [{"state": "the surface before the step", "is": "a minimum", "lengths_Å": {"Mn112–C113": 2.4, "Mn112–C114": 2.42, "Mn112–C117": 2.33, "Mn112–C118": 2.29, "Mn112–C119": 2.32}, "bonded_neighbours_Å": {"Mn112": "O98 1.93, C118 2.29, C119 2.32, C117 2.33, C113 2.40, C114 2.42", "C113": "H120 1.08, C114 1.42, C119 1.42, Mn112 2.40", "C114": "C113 1.42, C117 1.42, C115 1.50, Mn112 2.42", "C117": "H126 1.08, C118 1.42, C114 1.42, Mn112 2.33", "C118": "H127 1.08, C119 1.42, C117 1.42, Mn112 2.29", "C119": "H128 1.08, C118 1.42, C113 1.42, Mn112 2.32"}, "bader_charges_e": {"Mn112": 1.37, "C113": -0.15, "C114": -0.11, "C117": -0.18, "C118": -0.18, "C119": -0.18}, "moments_muB": {"cell": 5.0, "Mn112": 4.51}, "gap_eV": {"r²SCAN+rVV10": 2.3, "HSE06-D3(BJ)": 3.66}, "band_edges_from_the_vacuum_eV": {"r²SCAN+rVV10": {"highest_filled": -4.6, "lowest_empty": -2.29}, "HSE06-D3(BJ)": {"highest_filled": -5.31, "lowest_empty": -1.65}}, "dipole_e_Å": 0.0}, {"state": "the arriving gas", "is": "a molecule of CH₂O₂", "lengths_Å": {"O129–H132": 0.97}, "stiff_vibrations_per_cm": [1303, 1405, 1809, 3031, 3708], "bonded_neighbours_Å": {"O129": "H132 0.97, C130 1.34", "O131": "C130 1.20", "H132": "O129 0.97"}, "bader_charges_e": {"O129": -1.15, "O131": -1.21, "H132": 0.59}, "homo_lumo_gap_eV": {"r²SCAN+rVV10": 6.06, "HSE06-D3(BJ)": 7.47}}, {"state": "the adsorbed complex", "is": "a minimum off the path, the lowest that was found with the gas whole, which may lie at another site", "energy_eV": -1.06, "lengths_Å": {"O129–H132": 1.08, "O131–Mn112": 2.22, "H132–O98": 1.39}, "bonded_neighbours_Å": {"O98": "Si74 1.60, Mn112 2.02", "Mn112": "O98 2.02, O131 2.22, C118 2.29, C119 2.31, C117 2.43, C113 2.46", "O129": "H132 1.08, C130 1.30", "O131": "C130 1.23, Mn112 2.22", "H132": "O129 1.08"}, "bader_charges_e": {"O98": -1.56, "Mn112": 1.42, "O129": -1.24, "O131": -1.27, "H132": 0.66, "sum over the atoms from the gas": -0.05}, "moments_muB": {"cell": 5.0, "Mn112": 4.51}, "gap_eV": {"r²SCAN+rVV10": 2.5, "HSE06-D3(BJ)": 3.72}, "dipole_e_Å": 0.04}, {"state": "the path's start", "is": "a minimum", "energy_eV": -0.69, "lengths_Å": {"H132–C117": 3.3, "Mn112–O131": 2.29, "O129–H132": 0.99, "Mn112–C113": 2.4, "Mn112–C114": 2.42, "Mn112–C117": 2.39, "Mn112–C118": 2.36, "Mn112–C119": 2.38}}, {"state": "saddle 1", "is": "a saddle", "energy_eV": -0.66, "lengths_Å": {"H132–C117": 2.62, "Mn112–O131": 2.26, "O129–H132": 0.98, "Mn112–C113": 2.39, "Mn112–C114": 2.58, "Mn112–C117": 2.56, "Mn112–C118": 2.39, "Mn112–C119": 2.3}, "angles_deg": {"O129–H132–C117": 130, "Mn112–C117–H132": 69, "C113–Mn112–O131": 140, "C114–Mn112–O131": 109, "C117–Mn112–O131": 86, "C118–Mn112–O131": 94, "C119–Mn112–O131": 129}, "imaginary_wavenumber_per_cm": 62, "bonded_neighbours_Å": {"Mn112": "O98 1.94, O131 2.26, C119 2.30, C118 2.39, C113 2.39", "C113": "H120 1.08, C119 1.42, C114 1.42, Mn112 2.39", "C114": "C117 1.42, C113 1.42, C115 1.50", "C117": "H126 1.08, C114 1.42, C118 1.42", "C118": "H127 1.08, C119 1.42, C117 1.42, Mn112 2.39", "C119": "H128 1.08, C118 1.42, C113 1.42, Mn112 2.30", "O129": "H132 0.98, C130 1.31", "O131": "C130 1.22, Mn112 2.26", "H132": "O129 0.98"}, "bader_charges_e": {"Mn112": 1.43, "C113": -0.17, "C114": -0.12, "C117": -0.16, "C118": -0.16, "C119": -0.17, "O129": -1.17, "O131": -1.26, "H132": 0.62}, "moments_muB": {"cell": 5.0, "Mn112": 4.48}, "gap_eV": {"r²SCAN+rVV10": 1.84, "HSE06-D3(BJ)": 3.12}, "dipole_e_Å": 0.17}, {"state": "intermediate 1", "is": "a minimum", "energy_eV": -0.75, "lengths_Å": {"H132–C117": 1.86, "Mn112–O131": 2.17, "O129–H132": 1.02, "Mn112–C113": 2.27, "Mn112–C114": 2.82, "Mn112–C117": 3.1, "Mn112–C118": 2.81, "Mn112–C119": 2.27}}, {"state": "saddle 2", "is": "a saddle", "energy_eV": -0.63, "lengths_Å": {"H132–C117": 1.42, "Mn112–O131": 2.09, "O129–H132": 1.23, "Mn112–C113": 2.3, "Mn112–C114": 2.82, "Mn112–C117": 3.09, "Mn112–C118": 2.85, "Mn112–C119": 2.33}, "angles_deg": {"O129–H132–C117": 170, "Mn112–C117–H132": 68, "C113–Mn112–O131": 130, "C114–Mn112–O131": 105, "C117–Mn112–O131": 83, "C118–Mn112–O131": 85, "C119–Mn112–O131": 113}, "imaginary_wavenumber_per_cm": 975, "bonded_neighbours_Å": {"Mn112": "O98 1.92, O131 2.09, O104 2.22, C113 2.30, C119 2.33", "C113": "H120 1.08, C114 1.40, C119 1.45, Mn112 2.30", "C114": "C113 1.40, C117 1.44, C115 1.50", "C117": "H126 1.09, C118 1.44, C114 1.44", "C118": "H127 1.08, C119 1.39, C117 1.44", "C119": "H128 1.08, C118 1.39, C113 1.45, Mn112 2.33", "O129": "H132 1.23, C130 1.26", "O131": "C130 1.26, Mn112 2.09", "H132": "O129 1.23"}, "bader_charges_e": {"Mn112": 1.47, "C113": -0.2, "C114": -0.07, "C117": -0.21, "C118": -0.07, "C119": -0.18, "O129": -1.19, "O131": -1.29, "H132": 0.46}, "moments_muB": {"cell": 5.0, "Mn112": 4.49, "O98": 0.12}, "gap_eV": {"r²SCAN+rVV10": 3.21, "HSE06-D3(BJ)": 4.48}, "dipole_e_Å": 0.33}, {"state": "the path's end", "is": "a minimum", "energy_eV": -1.36, "lengths_Å": {"H132–C117": 1.1, "Mn112–O131": 2.05, "O129–H132": 2.78, "Mn112–C113": 2.32, "Mn112–C114": 2.66, "Mn112–C117": 3.09, "Mn112–C118": 2.94, "Mn112–C119": 2.52}, "bonded_neighbours_Å": {"Mn112": "O98 1.89, O131 2.05, O104 2.18, C113 2.32", "C113": "H120 1.08, C114 1.37, C119 1.47, Mn112 2.32", "C114": "C113 1.37, C115 1.49, C117 1.50", "C117": "H132 1.10, H126 1.10, C118 1.49, C114 1.50", "C118": "H127 1.08, C119 1.35, C117 1.49", "C119": "H128 1.08, C118 1.35, C113 1.47", "O129": "C130 1.24", "O131": "C130 1.28, Mn112 2.05", "H132": "C117 1.10"}, "bader_charges_e": {"Mn112": 1.49, "C113": -0.17, "C114": -0.07, "C117": -0.01, "C118": -0.06, "C119": -0.1, "O129": -1.25, "O131": -1.29, "H132": 0.05}, "moments_muB": {"cell": 5.0, "Mn112": 4.46, "O98": 0.12}, "gap_eV": {"r²SCAN+rVV10": 2.72, "HSE06-D3(BJ)": 3.97}, "dipole_e_Å": 0.75}, {"state": "the surface after the step", "is": "a minimum", "lengths_Å": {"Mn112–O131": 2.0}, "stiff_vibrations_per_cm": [1350, 1405, 1632, 2991], "bonded_neighbours_Å": {"Mn112": "O98 1.89, O131 2.00, O104 2.28", "O129": "C130 1.24", "O131": "C130 1.28, Mn112 2.00"}, "bader_charges_e": {"Mn112": 1.52, "O129": -1.24, "O131": -1.3}, "moments_muB": {"cell": 5.0, "Mn112": 4.61, "O98": 0.11}, "gap_eV": {"r²SCAN+rVV10": 3.63, "HSE06-D3(BJ)": 5.32}, "band_edges_from_the_vacuum_eV": {"r²SCAN+rVV10": {"highest_filled": -5.55, "lowest_empty": -1.92}, "HSE06-D3(BJ)": {"highest_filled": -6.7, "lowest_empty": -1.38}}, "dipole_e_Å": 0.11}, {"state": "the leaving gas", "is": "a molecule of C₇H₁₀", "lengths_Å": {"H132–C117": 1.1}, "bonded_neighbours_Å": {"C113": "H120 1.08, C114 1.35, C119 1.46", "C114": "C113 1.35, C115 1.49, C117 1.50", "C117": "H126 1.10, H132 1.10, C118 1.50, C114 1.50", "C118": "H127 1.08, C119 1.35, C117 1.50", "C119": "H128 1.08, C118 1.35, C113 1.46", "H132": "C117 1.10"}, "bader_charges_e": {"C113": -0.05, "C114": -0.04, "C117": 0.01, "C118": -0.05, "C119": -0.04, "H132": 0.02}, "homo_lumo_gap_eV": {"r²SCAN+rVV10": 3.97, "HSE06-D3(BJ)": 4.78}}]}, "structures": {"about": "Positions in Å of the reacting groups and the atoms that hold them, with the vacuum along +z. The slab is periodic in its plane, so two bonded atoms may be printed a cell apart. The minima and saddles are r²SCAN+rVV10's.", "the path's start": "O98 1.41 11.32 13.85; O104 4.82 11.59 14.18; Mn112 2.59 11.22 15.36; C113 3.22 9.16 16.41; C114 4.12 10.15 16.90; C115 5.61 10.09 16.84; C116 6.21 9.31 18.01; C117 3.35 11.10 17.62; C118 1.98 10.70 17.58; C119 1.91 9.49 16.84; H120 3.50 8.30 15.82; H121 5.94 9.62 15.91; H122 6.03 11.11 16.84; H123 5.83 8.29 18.02; H124 5.94 9.77 18.96; H125 7.30 9.27 17.94; H126 3.74 11.96 18.14; H127 1.15 11.21 18.03; H128 1.01 8.94 16.61; O129 5.07 13.76 15.82; C130 3.84 14.18 15.80; O131 2.87 13.49 15.49; H132 5.11 12.85 15.44; H133 3.74 15.23 16.09", "saddle 1": "O98 1.45 11.31 13.88; O104 4.77 11.59 14.15; Mn112 2.76 11.28 15.30; C113 3.50 9.31 16.45; C114 4.52 10.21 16.85; C115 6.00 10.03 16.65; C116 6.56 8.88 17.48; C117 3.91 11.25 17.59; C118 2.51 11.00 17.66; C119 2.26 9.79 16.97; H120 3.64 8.41 15.87; H121 6.25 9.83 15.60; H122 6.52 10.96 16.92; H123 6.08 7.94 17.19; H124 6.37 9.04 18.54; H125 7.64 8.77 17.32; H126 4.42 12.07 18.08; H127 1.78 11.60 18.18; H128 1.30 9.30 16.85; O129 5.07 13.90 15.93; C130 3.86 14.28 15.61; O131 2.92 13.53 15.42; H132 5.09 12.92 15.96; H133 3.78 15.37 15.52", "saddle 2": "O98 1.43 11.24 13.90; O104 4.77 11.69 14.17; Mn112 2.82 11.42 15.21; C113 3.66 9.69 16.46; C114 4.76 10.39 16.96; C115 6.20 10.17 16.60; C116 6.90 9.17 17.52; C117 4.28 11.35 17.92; C118 2.86 11.15 18.04; C119 2.48 10.17 17.14; H120 3.71 8.87 15.75; H121 6.28 9.78 15.58; H122 6.74 11.13 16.63; H123 6.40 8.20 17.48; H124 6.88 9.52 18.56; H125 7.94 9.03 17.22; H126 4.90 11.72 18.74; H127 2.20 11.71 18.69; H128 1.48 9.78 17.01; O129 4.62 13.75 16.87; C130 3.72 14.17 16.10; O131 2.81 13.48 15.57; H132 4.42 12.60 17.26; H133 3.75 15.25 15.87", "the path's end": "O98 1.40 11.23 13.84; O104 4.86 11.74 14.26; Mn112 2.84 11.49 15.05; C113 3.22 9.50 16.18; C114 4.20 10.14 16.90; C115 5.67 10.00 16.75; C116 6.24 8.84 17.57; C117 3.54 10.91 18.00; C118 2.07 10.71 17.77; C119 1.90 9.87 16.72; H120 3.40 8.80 15.37; H121 5.91 9.85 15.69; H122 6.15 10.94 17.05; H123 5.79 7.90 17.26; H124 6.03 8.97 18.64; H125 7.32 8.78 17.44; H126 3.84 10.49 18.97; H127 1.29 11.16 18.37; H128 0.96 9.52 16.32; O129 5.03 13.54 16.08; C130 3.90 14.05 16.03; O131 2.83 13.44 15.67; H132 3.85 11.96 18.04; H133 3.77 15.11 16.31"}, "run_times": ["search for the lowest product with the learned potential PET-MAD and D3(BJ), 2 runs (133 to 145 atoms): 678 to 734 s each on 16 vCPUs (AMD EPYC).", "first guesses at the step's saddles with the learned potential PET-MAD and D3(BJ), 2 runs (133 to 145 atoms): 543 to 653 s each on 16 vCPUs (AMD EPYC).", "relaxations with a learned potential, and not DFT, 3 runs (116 to 133 atoms): 26 to 63 s each on one shared H100.", "checks of the proposed structures with the learned potential PET-MAD and D3(BJ), 3 runs (133 to 145 atoms): 114 to 457 s each on 8 vCPUs (AMD EPYC, Intel Xeon).", "r²SCAN+rVV10 relaxation in our DFT code, with the learned potential PET-MAD choosing the steps, 24 runs (112 to 133 atoms): 32 to 966 s each on 16 vCPUs (AMD EPYC, AMD EPYC 9755, Intel Xeon).", "r²SCAN+rVV10 single point in our DFT code, with a search for lower electronic states, 29 runs (112 to 133 atoms): 43 to 610 s each on 16 vCPUs (AMD EPYC, AMD EPYC 9755, Intel Xeon, Intel Xeon 6975P-C).", "r²SCAN+rVV10 relaxation of a molecule in our DFT code, with the learned potential PET-MAD choosing the steps (33 atoms): 905 s on 16 vCPUs (Intel Xeon).", "r²SCAN+rVV10 single point of a molecule in our DFT code, with a search for lower electronic states (33 atoms): 96 s on 16 vCPUs (AMD EPYC 9R45).", "search for the step's paths with the learned potential PET-MAD and D3(BJ) (133 atoms): 5,150 s on 16 vCPUs (Intel Xeon).", "searches for saddles and their ends with a learned potential, and not DFT, 3 runs (133 atoms): 28 to 663 s each on one shared H100.", "turning groups about their bonds, with no energies: 4 s on 4 vCPUs (AMD EPYC).", "r²SCAN+rVV10 relaxation of a molecule in our DFT code, with the learned potential PET-MAD choosing the steps, 3 runs (5 to 17 atoms): 24 to 38 s each on 8 vCPUs (AMD EPYC).", "r²SCAN+rVV10 single point of a molecule in our DFT code, with a search for lower electronic states, 3 runs (5 to 17 atoms): 16 to 67 s each on 8 vCPUs (AMD EPYC).", "r²SCAN+rVV10 search for saddles and their ends in our DFT code, with the learned potential PET-MAD choosing the steps, 3 runs (133 atoms): 760 to 5,923 s each on 16 vCPUs (AMD EPYC).", "rev-vdW-DF2 single point in our DFT code, with a search for lower electronic states, 2 runs (116 to 128 atoms): 104 to 194 s each on 16 vCPUs (AMD EPYC 9755, Intel Xeon).", "RPBE single point in our DFT code, with a search for lower electronic states, 2 runs (116 to 128 atoms): 96 to 115 s each on 16 vCPUs (AMD EPYC 9755, Intel Xeon).", "HSE06-D3(BJ) single point in our DFT code, with a search for lower electronic states, 2 runs (116 to 128 atoms): 16 to 17 s each on one H100.", "ωB97M-V single point in our DFT code, with a search for lower electronic states, 2 runs (116 to 128 atoms): 33 to 49 s each on one H100.", "rev-vdW-DF2 single point of a molecule in our DFT code, with a search for lower electronic states, 2 runs (5 to 17 atoms): 10 to 40 s each on 8 vCPUs (AMD EPYC).", "RPBE single point of a molecule in our DFT code, with a search for lower electronic states, 2 runs (5 to 17 atoms): 7 to 24 s each on 8 vCPUs (AMD EPYC).", "HSE06-D3(BJ) single point of a molecule in our DFT code, with a search for lower electronic states, 2 runs (5 to 17 atoms): 16 to 54 s each on 8 vCPUs (AMD EPYC).", "ωB97M-V single point of a molecule in our DFT code, with a search for lower electronic states, 2 runs (5 to 17 atoms): 42 to 150 s each on 8 vCPUs (AMD EPYC).", "rev-vdW-DF2 single points on 5 structures in our DFT code, with a search for lower electronic states (133 atoms): 338 s on 16 vCPUs (AMD EPYC).", "RPBE single points on 5 structures in our DFT code, with a search for lower electronic states (133 atoms): 355 s on 16 vCPUs (AMD EPYC).", "HSE06-D3(BJ) single points on 5 structures in our DFT code, with a search for lower electronic states (133 atoms): 106 s on one H100.", "ωB97M-V single points on 5 structures in our DFT code, with a search for lower electronic states (133 atoms): 268 s on one H100.", "r²SCAN+rVV10 force constants by finite differences in our DFT code, 6 runs (116 to 133 atoms): 922 to 4,744 s each on 16 vCPUs (AMD EPYC, Intel Xeon).", "r²SCAN+rVV10 force constants by finite differences in our DFT code, 2 runs (5 to 17 atoms): 65 to 559 s each on 8 vCPUs (AMD EPYC)."]}